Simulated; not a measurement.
{"formula": "CdZn3S4", "space_group": "P-43m", "property": "point defect", "of": {"defect": "S vacancy"}, "method": {"name": "r²SCAN supercell at one k-point, searched from several starting structures in PBEsol, corrected for its size, and set against HSE06's band edges", "program": "VASP 6.6.1, with our DFT code for the band edges and the permittivity, and pydefect 0.10.1 for the correction", "known_error": "Seven anion vacancies' levels were 0.6 eV from measured ones on average; formation energies were 0.5 eV off for Schottky and Frenkel pairs, nearly all in halides, and a like calculation of neutral oxygen vacancies was 0.8 eV off."}, "notes": ["The remaining notes are on the crystal's structure and ground state.", "The gap in r²SCAN is typically 20 to 30% too narrow, by our tests."], "caution": "Some of these results are doubtful; see the notes after them.", "structure": {"cell": {"a": 5.511}, "sites": [["Cd", "1a", 0, 0, 0], ["Zn", "3c", 0, 0.5, 0.5], ["S", "4e", 0.2625, 0.2625, 0.2625]], "relaxed_in": "r²SCAN", "starting_structure": "a calculated one from the Materials Project"}, "values": {"host_band_gap_eV": 2.94, "stable_charges": [2, 0, -2], "further_charges_may_be_stable": true, "transition_levels": [{"charges": "+2/0", "above_valence_band_eV": 1.45, "below_conduction_band_eV": 1.49}, {"charges": "0/-2", "above_valence_band_eV": 2.89, "below_conduction_band_eV": 0.05}], "formation_energy_with_fermi_level_at_valence_band_top_eV": {"+2": -1.03, "+1": 0.67, "0": 1.86, "-1": 4.76, "-2": 7.64}, "formation_energy_with_fermi_level_in_mid_gap_eV": 1.86, "growth_for_these_energies": {"favours_the_defect": "most", "chemical_potentials_from_elements_at_0_K_eV": {"S": -1.62}, "in_equilibrium_with": ["the phases into which the crystal would decompose, in its place", "elemental Cd", "solid CdS from the Materials Project"]}, "opposite_growth": {"chemical_potentials_from_elements_at_0_K_eV": {"S": 0.0}, "in_equilibrium_with": ["the phases into which the crystal would decompose, in its place", "elemental S"], "adds_to_formation_energy_eV": 1.62}, "capture_of_a_carrier": {"charge_before": 1, "captures": "hole", "zero_phonon_line_eV": 1.71, "relaxation_energy_eV": 1.13, "mean_phonon_energy_meV": 14, "huang_rhys_factor": 82.6, "classical_barrier_to_nonradiative_capture_eV": 0.07, "emission_peak_if_radiative_eV": 0.58, "emission_width_at_300_K_eV": 0.57}}, "ground_state": {"method": "r²SCAN", "program": "our DFT code", "energy_above_hull_meV_per_atom": 18, "magnetic_order": "none"}, "notes_on_the_results": {"notes": ["Charges from +2 to −4 were calculated, in a supercell of 48 atoms whose images lie 9.5 Å apart. There, at one mean-value k-point, away from Γ, VASP relaxed 19 defect structures with PBEsol, and then, with r²SCAN, the best at each charge that the defect held. A relaxation stops, often at its first step in the second functional, once it is predicted to gain under 4 meV more in the first or 8 meV in the second, and that gain is counted. One that runs out of steps may have up to 50 meV left. The size correction (after Kumagai and Oba) uses a static permittivity of 8.8.", "Aligned by the mean electrostatic potential, HSE06's valence-band top lies 0.44 eV below r²SCAN's, and its conduction-band bottom 0.20 eV above r²SCAN's, whose gap is 2.30 eV with the supercell's settings. Unless it is said below, a deep level stays put while those edges move, so its depth changes by that edge's shift.", "The level (+2/0) takes more than one electron at once (negative U), and there the charge +1 lies 0.26 eV higher. The level (0/−2) takes more than one electron at once, but there the charge −1 lies 0.00 eV higher, so near that a negative U isn't shown.", "At a charge of +2, its 3 nearest Zn (at first 2.35 Å away) move about 0.6 Å outwards, and its nearest Cd (at first 2.51 Å away) moves about 0.45 Å outwards. At a charge of 0, one Cd atom nearby moves 1.0 Å towards the site, and then has 3 S at 2.75 to 2.79 Å and 2 Zn at 2.96 Å. At a charge of −2, one Cd atom nearby moves 1.1 Å towards the site, and then has 3 Zn at 2.59 to 3.09 Å and 3 S at 2.73 to 2.97 Å.", "These energies put the crystal 18 meV per atom above its competing phases of other formulas, which is within the functional's error, so it is taken as level with them, which narrows the chemical potentials' range or fixes them.", "At a charge of +1 the defect can capture a hole from the valence-band top, which frees 1.71 eV. The atoms then move, by 11.3 amu^½ Å in mass-weighted distance, and give 1.13 eV to phonons, so the emission peaks at 0.58 eV. Of that relaxation, 0.15 eV is the correction for the cell's size, mostly for the ions' polarisation beyond it. The motion and its forces are only those within the cell. By the forces that set off that motion, the phonons' mean energy is 14 meV, and so the Huang–Rhys factor is 83. That makes the band 0.29 eV wide at half its height in the cold, and 0.57 eV at 300 K. The two states' parabolas cross 0.07 eV up, which is the classical barrier to capture without light. Any error in HSE06's gap passes into these energies. This capture is at the level (+2/+1), 1.71 eV above the valence-band top and 1.23 eV below the conduction-band bottom. That isn't among the levels above, since the state at a charge of +1 misses being stable by 0.26 eV where it comes nearest. In that state, with one unpaired electron and 39% of the atoms' spin on one Cd, its 3 nearest Zn (at first 2.35 Å away) move about 0.4 Å outwards, and its nearest Cd (at first 2.51 Å away) moves about 0.55 Å inwards. Stiff modes rule the phonons' mean energy, so the Huang–Rhys factor is a lower bound. In our tests in GaN, this method's emission peaks were 0.15 to 0.9 eV too low.", "That near the conduction-band bottom, and at so high a charge, (0/−2) may not lie in the gap at all, given the error of the correction for the cell's size.", "With the Fermi level at the valence-band top, the formation energy is 11.86 eV at a charge of −3 and 16.13 eV at −4. By these runs those charges are never stable, and in a larger cell the defect may not keep them.", "With the Fermi level less than 0.52 eV above the valence-band top its energy is below zero, so it would form until it had pushed the Fermi level back.", "The level (0/−2) lies inside r²SCAN's own conduction band, and would leave the gap if it moved with that edge to HSE06's. Only the nearest neighbours are listed, so longer bonds may be left out. HSE06 often makes so wide a gap too narrow, by a few tenths of an eV or, in the widest, by over 2 eV, so levels may lie further from one edge or both than is given, and one just inside the true gap may be missed. The edges' error also passes into the formation energies of charged states, and of those with a shallow or localised carrier."]}, "run_times": {"this_property": ["Our DFT code, r²SCAN single point (8 atoms, 54 k-points): 9 s on 4 vCPUs (Intel Xeon).", "Our DFT code, HSE06 single point with band energies (8 atoms, 54 k-points, bands at 1 k-point): 18 s on 16 vCPUs (AMD EPYC).", "Our DFT code, r²SCAN single point with band energies (8 atoms, 108 k-points, bands at 4 k-points): 9 s on 4 vCPUs (AMD EPYC).", "Our DFT code, r²SCAN DFPT Γ-point phonons, permittivity and Born charges with their ground state (8 atoms, 5×5×5 k-mesh, further k-points of its own for the field's response): 16 s on 16 vCPUs (AMD EPYC).", "pydefect, finite-size charge corrections, 24 runs: 2 to 3 s each on 4 vCPUs, summing to 54 s.", "Its runs, timed or not, include those on the perfect crystal, and any on an element, but not those behind its hull of competing phases."]}}